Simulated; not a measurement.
{"formula": "Lu5Re2C7", "space_group": "Cmmm", "property": "Bader charges", "method": {"name": "r²SCAN, with Bader's analysis of the density", "program": "our DFT code", "known_error": "In our tests on over 100 crystals, our DFT code's and VASP's mean charges of an element differed by 0.01 e in the median, and by about 0.3 e at most, in perchlorates, where our DFT code's match a calculation with all the electrons."}, "notes": ["Sites are numbered by element in the order of the structure's list, and are given only where an element's atoms differ by 0.05 e or more.", "A Bader charge is not an oxidation state: in a salt it's usually smaller, and in an alloy it also counts how the atoms share the space.", "Our own script averages the atoms' charges, and gives any maximum of the density on a bond between two like atoms of a non-metal or metalloid to those atoms.", "Electrons between the atoms, as in an electride, count as an atom's unless the density has a maximum there.", "The values leave out spin–orbit coupling."], "values": {"mean_charges_e": {"Lu": 1.72, "Re": 0.51, "C": -1.37}, "charges_of_unlike_sites_e": {"Lu1": 1.77, "Lu2": 1.7, "C1": -0.95, "C2": -1.68, "C3": -0.96, "C4": -1.69}, "mean_basin_volumes_Å3": {"Lu": 13.0, "Re": 17.5, "C": 12.2}}, "structure": {"cell": {"a": 7.892, "b": 14.16, "c": 3.327}, "sites": [["Lu", "2a", 0, 0, 0], ["Lu", "8q", 0.2073, 0.3706, 0.5], ["Re", "4i", 0, 0.2158, 0], ["C", "2b", 0.5, 0, 0], ["C", "4e", 0.25, 0.25, 0], ["C", "4g", 0.3289, 0, 0], ["C", "4j", 0, 0.1227, 0.5]], "relaxed_in": "r²SCAN", "starting_structure": "a calculated one from the Materials Project"}, "ground_state": {"method": "r²SCAN", "program": "our DFT code", "energy_above_hull_meV_per_atom": 0, "magnetic_order": "none"}, "run_times": {"this_property": ["Our DFT code, r²SCAN single point with Bader charges (14 atoms, 480 k-points): 22 s on 16 vCPUs (AMD EPYC)."]}}